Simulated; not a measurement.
{"formula": "LiTaO3", "space_group": "R3c", "property": "surface energy and band edges", "of": {"face": "(1 0 -1 0)", "terminations": ["O, with LiTaO at 0.23 Å beneath it as cut", "O, with LiTaO at 0.15 Å beneath it as cut"]}, "method": {"name": "r²SCAN on a slab, with HSE06 for the band edges that are marked so", "program": "dft", "known_error": "In our tests on ten faces, ionisation energies were on average 0.4 eV off in HSE06 and 0.8 in r²SCAN, and up to 1.1 and 1.7 too low (MgO), and seven faces' affinities 0.3 and 0.4 eV off on average, and up to 0.9 and 1.2; the surface energy is untested."}, "notes": ["The band edges are the crystal's own, and leave out the face's states in the gap, which either side may hold.", "The cut breaks 11.3 Li–O (2.04 to 2.27 Å) and 11.3 Ta–O (1.91 to 2.07 Å) bonds per nm², for the two new faces together.", "The slab's two sides differ, so its energy and stress are their means, and any pair of numbers is in the order of the terminations.", "The slab is bare and stoichiometric. A learned potential (PET-OMat) chose its cut and starting positions, from which r²SCAN relaxed it, with its middle held. A reconstruction may have been missed.", "The remaining notes are on the crystal's structure and ground state.", "In a wide-gap oxide of Ti, V, Nb, Ta, Mo or W, the gap in r²SCAN is typically 0 to 15% below the measured edge of absorption, by our tests.", "With spin–orbit coupling a gap in r²SCAN is usually too narrow, so it needn't be nearer the real one than the gap without."], "caution": "Some of these results are doubtful; see the notes after them.", "structure": {"cell": {"a": 5.137, "c": 13.801}, "sites": [["Li", "6a", 0, 0, 0], ["Ta", "6a", 0, 0, 0.2169], ["O", "18b", 0.0472, 0.3437, 0.2857]], "relaxed_in": "r²SCAN", "starting_structure": "a measured one from the Crystallography Open Database", "slab": {"atoms": 110, "thickness_A": 16.3, "surface_cell": {"a": 5.14, "b": 13.8, "gamma": 90.0}}}, "values": {"mean_surface_energy_J_per_m2": 1.42, "ionisation_energy_eV": [8.04, 8.34], "electron_affinity_eV": [3.68, 3.98], "ionisation_energy_hse06_eV": [8.8, 9.12], "electron_affinity_hse06_eV": [3.38, 3.69], "filled_surface_states_above_valence_top_eV": 0.36, "empty_surface_states_below_conduction_bottom_eV": 0.12, "mean_tensile_surface_stress_averaged_over_directions_N_per_m": -0.5, "outer_atoms_move_out_from_slab_middle_A": [{"O": 0.73}, {"O": 0.82}]}, "ground_state": {"method": "r²SCAN", "program": "dft", "energy_above_hull_meV_per_atom": 0, "magnetic_order": "none"}, "notes_on_the_results": {"notes": ["Relaxing forms new Li–O bonds of 1.95 Å in place of severed ones.", "It moves O atoms by up to 1.4 Å, so the values are of a face that has rearranged, and may no longer end as it was cut.", "The surface stress isn't converged with thickness: a thinner slab gives -0.2 N/m.", "The values leave out spin–orbit coupling, which takes the crystal's gap from 4.36 to 4.23 eV, and can move both band edges.", "The remaining notes are on the crystal's structure and ground state.", "Learned potentials relaxed some other structures of this formula and put them higher, and DFT didn't calculate them, so one may still be lower."]}, "run_times": {"this_property": ["The learned potential PET-OMat, first guess at the structure, which DFT may not use (10 atoms): 10 s on 4 vCPUs (AMD EPYC).", "The learned potential PET-OMat, screening and relaxations of candidate slabs, 5 runs (at most 128 atoms): from 1.8 min (1 face) to 9.7 min (13 faces) on 16 vCPUs (AMD EPYC), summing to 20 min.", "r²SCAN single point, 13 runs: from 33 s (10 atoms, 1,980 k-points) to 11 min (80 atoms, 66 k-points, cell with vacuum) on 16 vCPUs (AMD EPYC), summing to 36 min.", "r²SCAN single point, 7 runs: from 6 s (10 atoms, 112 k-points) to 44 s (70 atoms, 3 k-points, cell with vacuum) on 4 vCPUs (AMD EPYC), summing to 94 s.", "r²SCAN single point (160 atoms, 36 k-points, cell with vacuum): 12 min on 32 vCPUs (AMD EPYC).", "r²SCAN relaxation in a fixed cell, 3 runs (cell with vacuum): from 5.5 min (70 atoms, 8 k-points, 5 steps) to 7.6 min (110 atoms, 8 k-points, 8 steps) on 16 vCPUs (AMD EPYC), summing to 19 min.", "r²SCAN single point with band energies (110 atoms, 8 k-points, bands at 18 k-points, cell with vacuum): 6.0 min on 16 vCPUs (AMD EPYC).", "r²SCAN single point with band energies (10 atoms, 4×4×4 k-mesh, bands at 1 k-point): 2 s on 4 vCPUs (AMD EPYC).", "HSE06 single point with band energies (10 atoms, 4×4×4 k-mesh, bands at 3 k-points): 14 s on 16 vCPUs (AMD EPYC).", "HSE06 single point (70 atoms, 3 k-points, cell with vacuum): 12 min on 16 vCPUs (AMD EPYC).", "Together these used 31 vCPU-hours.", "These runs were for 6 cuts of its faces together."]}}